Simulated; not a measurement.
{"formula": "Ca3CuAl3", "space_group": "C2/m", "property": "relaxed structure and formation energy", "method": {"name": "r²SCAN", "program": "dft", "known_error": "On alloys and other crystals with few anions or none in our tests, it missed measured formation enthalpies by 0.05 eV per atom and volumes by 1.5% on average. Its competing phases and elements may have used any of our builds. Put on one zero, their energies agreed within 0.13 meV per atom in nine of ten, but about one magnetic run in fifty ended in another state."}, "notes": ["A learned potential took the relaxation's first steps, and DFT finished it. No distortion of lower symmetry was looked for, except any that an order of spins or orbitals brings, so the crystal may be unstable against one.", "The hull is built from a list of measured and predicted phases of these elements, in the same method. Most of those were relaxed by a learned potential and then loosely by DFT, which in a few left the potential's cell as it was.", "In our tests the cohesive energies of 22 transition metals missed by 0.4 eV per atom on average, and a compound carries its elements' errors in proportion.", "The states at the Fermi level are averaged over about 0.1 eV.", "A label such as Ca1 counts that element's sites, in the structure's order.", "The formation energy is relative to fcc Ca, fcc Cu and fcc Al.", "Our list of phases has no other structure of this formula, so none was compared."], "values": {"formation_energy_eV_per_atom": -0.246, "energy_above_hull_meV_per_atom": 52, "cohesive_energy_eV_per_atom": 3.23, "band_gap_eV": 0.0, "states_at_fermi_level_per_eV_per_atom": 0.64, "unenhanced_sommerfeld_coefficient_mJ_per_K2_per_mol_of_atoms": 1.51, "density_g_per_cm3": 2.55, "volume_Å3_per_atom": 24.66, "magnetic_order": "none", "dimensions_of_bonding": 3, "is_polar": false, "nearest_neighbours_Å": {"Cu–Al": 2.49, "Al–Al": 2.71, "Ca–Cu": 3.09, "Ca–Al": 3.16}, "neighbours": {"Ca1": "3 Cu (2 at 3.13 and 1 at 3.38 Å), 7 Al at 3.21 to 3.53 Å and 3 Ca (1 at 3.54 and 2 at 3.80 Å)", "Ca2": "7 Al at 3.21 to 3.28 Å and 4 Ca (2 at 3.83 and 2 at 3.86 Å)", "Ca3": "2 Cu at 3.09 Å, 6 Al (2 at 3.16, 2 at 3.25 and 2 at 3.34 Å) and 4 Ca (2 at 3.80 and 2 at 3.86 Å)", "Cu": "4 Al (2 at 2.49, 1 at 2.52 and 1 at 2.53 Å) and 5 Ca (2 at 3.09, 2 at 3.13 and 1 at 3.38 Å)", "Al1": "3 Cu (2 at 2.49 and 1 at 2.52 Å), 2 Al at 2.84 Å and 6 Ca at 3.29 to 3.53 Å", "Al2": "2 Al at 2.71 and 2.74 Å (115° apart) and 7 Ca at 3.21 to 3.28 Å", "Al3": "1 Cu at 2.53 Å, 1 Al at 2.71 Å (Cu–Al–Al 115°) and 7 Ca at 3.16 to 3.34 Å"}, "lowest_mixture_of_other_formulas": [{"formula": "CaCuAl2", "space_group": "Cmcm", "share_of_atoms": 0.571, "formation_energy_eV_per_atom": -0.362, "structure_is_by_analogy": true}, {"formula": "Ca8Al3", "space_group": "P-1", "share_of_atoms": 0.337, "formation_energy_eV_per_atom": -0.185, "structure_is_from": "the Materials Project"}, {"formula": "Ca4Al5", "space_group": "P6_3/mmc", "share_of_atoms": 0.092, "formation_energy_eV_per_atom": -0.315, "structure_is_by_analogy": true}], "energy_above_that_mixture_meV_per_atom": 52}, "structure": {"cell": {"a": 11.524, "b": 4.061, "c": 15.473, "beta": 107.53}, "sites": [["Ca", "4i", 0.0077, 0, 0.3874], ["Ca", "4i", 0.1195, 0, 0.9213], ["Ca", "4i", 0.2447, 0, 0.2373], ["Cu", "4i", 0.2894, 0, 0.6216], ["Al", "4i", 0.3065, 0, 0.4627], ["Al", "4i", 0.4044, 0, 0.9218], ["Al", "4i", 0.4666, 0, 0.7662]], "relaxed_in": "r²SCAN", "before_relaxation": {"source": "a calculated one from the Alexandria database", "space_group": "C2/m", "cell": {"a": 11.537, "b": 4.064, "c": 15.516, "beta": 107.55}, "sites": [["Ca", "4i", 0.007, 0, 0.3865], ["Ca", "4i", 0.1199, 0, 0.9225], ["Ca", "4i", 0.2448, 0, 0.2353], ["Cu", "4i", 0.2885, 0, 0.6226], ["Al", "4i", 0.3101, 0, 0.4627], ["Al", "4i", 0.4045, 0, 0.9227], ["Al", "4i", 0.4676, 0, 0.7674]]}}, "notes_on_the_results": {"notes": ["The relaxed crystal is itself among the listed phases, one from Alexandria.", "No lower state came from starting with parallel or opposed spins."]}, "run_times": {"relaxation_and_ground_state": ["The learned potential PET-MAD, first guess at the structure, which DFT may not use (14 atoms): 13 s on 4 vCPUs (Intel Xeon).", "r²SCAN single point, 2 runs (14 atoms): 20 s (108 k-points, light settings) and 30 s (36 k-points, spin-polarised) on 4 vCPUs (AMD EPYC).", "r²SCAN single point, 9 runs (14 atoms): from 13 s (288 k-points) to 24 s (108 k-points, spin-polarised, light settings) on 16 vCPUs (AMD EPYC), summing to 2.5 min.", "r²SCAN relaxation (14 atoms, 120 k-points, 6 steps): 28 s on 16 vCPUs (AMD EPYC).", "r²SCAN single point with band energies (14 atoms, 144 k-points, bands at 225 k-points): 24 s on 16 vCPUs (AMD EPYC).", "Together these used 58 vCPU-minutes."]}}